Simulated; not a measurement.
{"material": "K₀.₅Ag₀.₅NbO₃/LaAl₀.₇₅In₀.₂₅O₃ on K₀.₅Ag₀.₅NbO₃(001)", "family": "junctions of perovskite oxides", "design": {"substrate": "K0.5Ag0.5NbO3", "face": "001", "first": "K0.5Ag0.5NbO3", "second": "LaAl0.75In0.25O3"}, "junction": "K₀.₅Ag₀.₅NbO₃/LaAl₀.₇₅In₀.₂₅O₃ on K₀.₅Ag₀.₅NbO₃(001)", "structure": "perovskite", "substrate": "K₀.₅Ag₀.₅NbO₃", "face": "(001)", "method": {"program": "dft", "version": "0.2.0 for most permittivities and relaxations of superlattices", "settings": "PAW at 520 eV. Each layer is relaxed in r²SCAN as a strained bulk crystal. Its band edges are those of a dielectric-dependent hybrid, which is PBE0 with its share of exact exchange set once to the inverse of the layer's electronic permittivity in r²SCAN. r²SCAN adds the shifts from a finer k-mesh and from spin–orbit coupling. The potentials at the atoms of an r²SCAN superlattice line up the two layers, whose middles are held while the interfaces relax, and the barriers are the mean of its two interfaces'."}, "check_against_measurements": {"summary": "The barrier for holes was compared with five measured junctions (Schafranek et al., 2011; Treske et al., 2015; Baniecki et al., 2017; Kim et al., 2019; Hoffmann et al., 2026), which are too few for a verdict. Two of the five are photoemission values that their authors think 0.3 and 0.4 eV too small, and two more junctions were left out since laboratories disagree. Its mean error was 0.58 eV in a value, more than the measured values' mean size of 0.34 eV, and 0.43 eV in a change between two junctions, which beats predicting no change (0.73 eV) only through one of the five. Two barriers calculated as 1.1 eV were measured as 0.16 and 0.30 eV, and one calculated as −0.54 eV as 0.15 eV. HSE06, which hadn't been chosen beforehand, did better on the same five, with 0.37 eV in a value and 0.16 eV in a change. The barrier for electrons did worse than predicting no change, with a mean error of 1.2 eV on six junctions, whose values were derived from valence offsets and gaps, or from tunnelling fits that their authors call underestimates (Kim et al., 2017 and 2019; Cho et al., 2021). Alloys and the gaps are unchecked.", "properties": {"barrier for holes": {"bar": "missed, with too few cases, an error in a change of 0.43 eV, against a bar of 0.35 and 0.73 for predicting no change, and an error in a value of 0.58 eV, against a bar of 0.17", "least_change_taken_as_resolved": "0.75 eV"}}, "failed": {"barrier for electrons": "an error in a change of 0.83 eV, against a bar of 0.13 and 0.27 for predicting no change"}}, "warnings": "An alloy is one small ordered cell, the interfaces are undoped, and the atoms don't vibrate. Whether a layer could be grown, or would relax its strain, separate or take another structure, is untested. Each bulk layer keeps a centre of inversion, so a ferroelectric is calculated unpolarised. The superlattice's free planes can polarise. In five junctions with a titanate, barring their moves in the plane changed the r²SCAN line-up by up to 0.05 eV. Relaxed in the DFT code's r²SCAN, eleven alloys' lattice constants lay from 0.1% below to 0.8% above the interpolated ones, so an alloy's strains can be out by that much. Two B cations in equal amounts are in rock-salt order, whose gap may be far from a random alloy's. The layers share an AO plane at one interface and a BO₂ plane at the other, and the barriers are the mean of the two. Those planes leave no charge even where the cations' valences differ, so any electron gas is left out.", "definitions": "The barrier for electrons is the second layer's conduction edge less the first's, and that for holes is the first's valence edge less the second's. Of the four methods, the last is the result, and the only one that the check against measurements speaks of. The substrate only sets the lattice in the plane. Strain is positive under tension, against a lattice that in an alloy is interpolated linearly between calculated ones.", "barriers_from_the_first_layer_into_the_second_eV": {"r²SCAN": {"electrons": 2.801, "holes": -0.072}, "HSE06": {"electrons": 2.949, "holes": -0.018}, "dielectric-dependent hybrid": {"electrons": 3.112, "holes": 0.367}, "that hybrid with spin–orbit coupling": {"electrons": 3.13, "holes": 0.38}}, "calculated_alignment": "straddling (type I)", "layers": [{"material": "K₀.₅Ag₀.₅NbO₃", "is_an_ordered_model_of_an_alloy": true, "strains_along_the_cell_vectors_in_the_plane_percent": [0.0, 0.0], "principal_strains_in_the_plane_percent": [0.0, 0.0], "strain_along_the_growth_percent": 0.51, "mean_bonds_A": {"Nb–O": 1.986}, "mean_B_O_B_angles_degrees": {"in the plane": 175.0, "across the plane": 174.5}, "electronic_permittivity_r2scan": 6.21, "share_of_exact_exchange": 0.161, "orbitals_of_the_edges_r2scan": {"valence": {"O 2p": 0.817, "Ag 4d": 0.181}, "conduction": {"Nb 4d": 1.0}}, "gap_eV": {"r²SCAN": 1.863, "HSE06": 2.756, "dielectric-dependent hybrid": 2.758, "that hybrid with spin–orbit coupling": 2.731}, "structure_before_relaxing_A": {"symbols": ["O", "O", "O", "O", "O", "O", "O", "O", "O", "O", "O", "O", "Nb", "Nb", "Nb", "Nb", "K", "Ag", "K", "Ag"], "cell": [[5.603, 0.0, 0.0], [0.0, 5.603, 0.0], [0.0, 0.0, 7.924]], "positions": [[1.260675, 1.540825, -0.198096], [4.062175, 1.260675, 0.198096], [1.540825, 4.342325, -0.198096], [4.342325, 4.062175, 0.198096], [0.280156, 0.0, 1.981], [2.521344, 2.8015, 1.981], [1.260675, 1.540825, 4.160096], [4.062175, 1.260675, 3.763904], [1.540825, 4.342325, 4.160096], [4.342325, 4.062175, 3.763904], [-0.280156, 0.0, 5.943], [3.081656, 2.8015, 5.943], [0.0, 0.0, 0.0], [2.8015, 2.8015, 0.0], [0.0, 0.0, 3.962], [2.8015, 2.8015, 3.962], [2.8015, 0.0, 1.981], [0.0, 2.8015, 1.981], [2.8015, 0.0, 5.943], [0.0, 2.8015, 5.943]]}, "structure_after_relaxing_A": {"symbols": ["O", "O", "O", "O", "O", "O", "O", "O", "O", "O", "O", "O", "Nb", "Nb", "Nb", "Nb", "K", "Ag", "K", "Ag"], "cell": [[5.603, 0.0, 0.0], [0.0, 5.603, 0.0], [0.0, 0.0, 7.964309]], "positions": [[1.358058, 1.443508, 7.86889], [4.159883, 1.35847, 0.001757], [1.443117, 4.24453, 7.962552], [4.244942, 4.159492, 0.095419], [0.054377, 0.077967, 1.991077], [2.720238, 2.749438, 1.991077], [1.358058, 1.443508, 4.077573], [4.159883, 1.35847, 3.980398], [1.443117, 4.24453, 3.983911], [4.244942, 4.159492, 3.886736], [5.548623, -0.077967, 5.973231], [2.882762, 2.853562, 5.973231], [-0.0, -0.0, -0.0], [2.8015, 2.8015, -0.0], [-0.0, -0.0, 3.982154], [2.8015, 2.8015, 3.982154], [2.805236, -0.004388, 1.991077], [0.003071, 2.797601, 1.991077], [2.797764, 0.004388, 5.973231], [-0.003071, 2.805399, 5.973231]]}}, {"material": "LaAl₀.₇₅In₀.₂₅O₃", "is_an_ordered_model_of_an_alloy": true, "strains_along_the_cell_vectors_in_the_plane_percent": [2.21, 2.21], "principal_strains_in_the_plane_percent": [2.21, 2.21], "strain_along_the_growth_percent": -1.19, "mean_bonds_A": {"In–O": 2.128, "Al–O": 1.946}, "mean_B_O_B_angles_degrees": {"in the plane": 160.4, "across the plane": 159.0}, "electronic_permittivity_r2scan": 4.38, "share_of_exact_exchange": 0.228, "orbitals_of_the_edges_r2scan": {"valence": {"O 2p": 0.936, "La 5p": 0.011, "La 5d": 0.039, "La 4f": 0.01}, "conduction": {"O 2s": 0.031, "O 2p": 0.054, "La 5d": 0.584, "La 4f": 0.326}}, "gap_eV": {"r²SCAN": 4.592, "HSE06": 5.687, "dielectric-dependent hybrid": 6.237, "that hybrid with spin–orbit coupling": 6.241}, "structure_before_relaxing_A": {"symbols": ["O", "O", "O", "O", "O", "O", "O", "O", "O", "O", "O", "O", "In", "Al", "Al", "Al", "La", "La", "La", "La"], "cell": [[5.603, 0.0, 0.0], [0.0, 5.603, 0.0], [0.0, 0.0, 7.651116]], "positions": [[1.260675, 1.540825, -0.191296], [4.062175, 1.260675, 0.191296], [1.540825, 4.342325, -0.191296], [4.342325, 4.062175, 0.191296], [0.280124, 0.0, 1.912779], [2.521376, 2.8015, 1.912779], [1.260675, 1.540825, 4.016854], [4.062175, 1.260675, 3.634263], [1.540825, 4.342325, 4.016854], [4.342325, 4.062175, 3.634263], [-0.280124, 0.0, 5.738337], [3.081624, 2.8015, 5.738337], [0.0, 0.0, 0.0], [2.8015, 2.8015, 0.0], [0.0, 0.0, 3.825558], [2.8015, 2.8015, 3.825558], [2.8015, 0.0, 1.912779], [0.0, 2.8015, 1.912779], [2.8015, 0.0, 5.738337], [0.0, 2.8015, 5.738337]]}, "structure_after_relaxing_A": {"symbols": ["O", "O", "O", "O", "O", "O", "O", "O", "O", "O", "O", "O", "In", "Al", "Al", "Al", "La", "La", "La", "La"], "cell": [[5.603, 0.0, 0.0], [0.0, 5.603, 0.0], [0.022373, -0.054279, 7.659453]], "positions": [[1.247385, 1.697537, 7.420563], [3.845172, 1.214868, 0.232484], [1.780201, 4.333854, 7.426969], [4.377988, 3.851184, 0.23889], [0.366988, -0.006215, 2.051054], [2.465038, 2.84586, 1.950772], [1.434361, 1.367581, 4.058304], [4.226874, 1.396733, 3.582322], [1.398499, 4.151989, 4.077131], [4.191013, 4.18114, 3.601149], [5.258385, -0.048063, 5.608399], [3.160335, 2.702862, 5.708681], [0.0, 0.0, 0.0], [2.8015, 2.8015, -0.0], [0.011187, -0.027139, 3.829726], [2.812687, 2.774361, 3.829726], [2.811039, -0.109971, 1.974254], [0.019572, 2.727341, 1.979884], [2.814334, 0.055692, 5.685199], [0.002801, 2.82138, 5.679569]]}}], "superlattice": {"thicknesses_A": {"K₀.₅Ag₀.₅NbO₃": 21.9, "LaAl₀.₇₅In₀.₂₅O₃": 24.9}, "atoms_held": [1, 3, 6, 8, 11, 14, 17, 20, 23, 26, 29, 31, 34, 36, 39, 42, 45, 48, 51, 53, 56, 59, 63, 66, 70, 73, 76, 79, 82, 85, 89, 92, 95, 98, 102, 105, 108, 111, 115, 118], "structure_before_relaxing_A": {"symbols": ["O", "O", "O", "O", "O", "O", "O", "O", "O", "O", "O", "O", "O", "O", "O", "O", "O", "O", "O", "O", "O", "O", "O", "O", "O", "O", "O", "O", "O", "O", "O", "O", "O", "Nb", "Nb", "Nb", "Nb", "Nb", "Nb", "Nb", "Nb", "Nb", "Nb", "Nb", "K", "K", "K", "Ag", "Ag", "Ag", "K", "K", "Ag", "Ag", "Ag", "O", "O", "O", "O", "O", "O", "O", "O", "O", "O", "O", "O", "O", "O", "O", "O", "O", "O", "O", "O", "O", "O", "O", "O", "O", "O", "O", "O", "O", "O", "O", "O", "O", "O", "O", "O", "O", "O", "O", "In", "In", "In", "Al", "Al", "Al", "Al", "Al", "Al", "Al", "Al", "Al", "Al", "La", "La", "La", "La", "La", "La", "La", "La", "La", "La", "La", "La", "La"], "cell": [[5.603, 0.0, 0.0], [0.0, 5.603, 0.0], [0.072712, -0.176407, 46.795072]], "positions": [[1.43077, 1.267101, 46.699653], [1.358058, 1.443508, 7.86889], [1.358058, 1.443508, 15.833199], [4.159883, 1.35847, 7.966066], [4.159883, 1.35847, 15.930375], [1.515829, 4.068123, 46.793315], [1.443117, 4.24453, 7.962552], [1.443117, 4.24453, 15.926861], [4.244942, 4.159492, 8.059728], [4.244942, 4.159492, 16.024037], [0.054377, 0.077967, 1.991077], [0.054377, 0.077967, 9.955386], [0.054377, 0.077967, 17.919695], [2.720238, 2.749438, 1.991077], [2.720238, 2.749438, 9.955386], [2.720238, 2.749438, 17.919695], [1.358058, 1.443508, 4.077573], [1.358058, 1.443508, 12.041882], [1.358058, 1.443508, 20.006191], [4.159883, 1.35847, 3.980398], [4.159883, 1.35847, 11.944707], [4.159883, 1.35847, 19.909016], [1.443117, 4.24453, 3.983911], [1.443117, 4.24453, 11.94822], [1.443117, 4.24453, 19.912529], [4.244942, 4.159492, 3.886736], [4.244942, 4.159492, 11.851045], [4.244942, 4.159492, 19.815354], [5.548623, 5.525033, 5.973231], [5.548623, 5.525033, 13.93754], [2.882762, 2.853562, 5.973231], [2.882762, 2.853562, 13.93754], [2.882762, 2.853562, 21.901849], [-0.0, -0.0, 0.0], [5.603, -0.0, 7.964309], [5.603, -0.0, 15.928618], [2.8015, 2.8015, 7.964309], [2.8015, 2.8015, 15.928618], [5.603, -0.0, 3.982154], [5.603, -0.0, 11.946463], [5.603, -0.0, 19.910772], [2.8015, 2.8015, 3.982154], [2.8015, 2.8015, 11.946463], [2.8015, 2.8015, 19.910772], [2.805236, -0.004388, 1.991077], [2.805236, -0.004388, 9.955386], [2.805236, -0.004388, 17.919695], [5.606071, 2.797601, 1.991077], [5.606071, 2.797601, 9.955386], [5.606071, 2.797601, 17.919695], [2.797764, 0.004388, 5.973231], [2.797764, 0.004388, 13.93754], [5.599929, 2.805399, 5.973231], [5.599929, 2.805399, 13.93754], [5.599929, 2.805399, 21.901849], [1.230605, 1.738246, 23.577823], [1.252978, 1.683967, 31.237276], [1.275351, 1.629688, 38.896729], [3.850765, 1.201298, 24.049197], [3.873138, 1.147019, 31.70865], [3.895511, 1.09274, 39.368103], [3.845172, 1.214868, 0.232484], [1.763421, 4.374563, 23.584229], [1.785794, 4.320284, 31.243682], [1.808167, 4.266005, 38.903135], [4.383581, 3.837614, 24.055603], [4.405954, 3.783335, 31.715056], [4.428327, 3.729056, 39.374509], [4.377988, 3.851184, 0.23889], [0.372581, -0.019785, 25.867767], [0.394954, -0.074064, 33.52722], [0.417327, -0.128343, 41.186673], [2.470631, 2.83229, 25.767485], [2.493004, 2.778011, 33.426938], [2.515377, 2.723732, 41.086391], [1.439954, 1.354011, 27.875017], [1.462327, 1.299732, 35.53447], [1.4847, 1.245453, 43.193923], [4.232467, 1.383163, 27.399035], [4.25484, 1.328884, 35.058488], [4.277213, 1.274605, 42.717941], [1.404092, 4.138419, 27.893844], [1.426465, 4.08414, 35.553297], [1.448838, 4.029861, 43.21275], [4.196606, 4.16757, 27.417862], [4.218979, 4.113291, 35.077315], [4.241352, 4.059012, 42.736768], [5.241605, -0.007354, 21.765659], [5.263978, -0.061633, 29.425112], [5.286351, -0.115912, 37.084565], [5.308724, 5.432809, 44.744018], [3.165928, 2.689292, 29.525394], [3.188301, 2.635013, 37.184847], [3.210674, 2.580734, 44.8443], [5.608593, -0.01357, 23.816713], [5.630966, -0.067849, 31.476166], [5.653339, -0.122128, 39.135619], [2.807093, 2.78793, 23.816713], [2.829466, 2.733651, 31.476166], [2.851839, 2.679372, 39.135619], [2.8015, 2.8015, 0.0], [5.61978, -0.040709, 27.646439], [5.642153, -0.094988, 35.305892], [5.664526, -0.149267, 42.965345], [2.81828, 2.760791, 27.646439], [2.840653, 2.706512, 35.305892], [2.863026, 2.652233, 42.965345], [2.816632, 5.479459, 25.790967], [2.839005, 5.42518, 33.45042], [2.861378, 5.370901, 41.109873], [5.628165, 2.713771, 25.796597], [5.650538, 2.659492, 33.45605], [0.069911, 2.605213, 41.115503], [2.797554, 0.096401, 21.842459], [2.819927, 0.042122, 29.501912], [2.8423, -0.012157, 37.161365], [2.864673, -0.066436, 44.820818], [5.611394, 2.80781, 29.496282], [5.633767, 2.753531, 37.155735], [5.65614, 2.699252, 44.815188]]}, "structure_after_relaxing_A": {"symbols": ["O", "O", "O", "O", "O", "O", "O", "O", "O", "O", "O", "O", "O", "O", "O", "O", "O", "O", "O", "O", "O", "O", "O", "O", "O", "O", "O", "O", "O", "O", "O", "O", "O", "Nb", "Nb", "Nb", "Nb", "Nb", "Nb", "Nb", "Nb", "Nb", "Nb", "Nb", "K", "K", "K", "Ag", "Ag", "Ag", "K", "K", "Ag", "Ag", "Ag", "O", "O", "O", "O", "O", "O", "O", "O", "O", "O", "O", "O", "O", "O", "O", "O", "O", "O", "O", "O", "O", "O", "O", "O", "O", "O", "O", "O", "O", "O", "O", "O", "O", "O", "O", "O", "O", "O", "O", "In", "In", "In", "Al", "Al", "Al", "Al", "Al", "Al", "Al", "Al", "Al", "Al", "La", "La", "La", "La", "La", "La", "La", "La", "La", "La", "La", "La", "La"], "cell": [[5.603, 0.0, 0.0], [0.0, 5.603, 0.0], [0.072712, -0.176407, 46.795072]], "positions": [[1.477026, 1.256459, 46.490707], [1.358058, 1.443508, 7.86889], [1.286106, 1.499726, 15.755273], [4.159883, 1.35847, 7.966066], [4.096791, 1.319525, 15.947598], [1.521686, 4.058531, 46.567931], [1.443117, 4.24453, 7.962552], [1.444552, 4.287129, 15.911662], [4.244942, 4.159492, 8.059728], [4.246966, 4.144447, 16.064957], [0.113398, 0.140068, 1.972227], [0.054377, 0.077967, 9.955386], [0.13471, 0.156376, 17.912082], [2.637837, 2.758398, 1.91742], [2.720238, 2.749438, 9.955386], [2.570839, 2.713618, 17.903425], [1.283092, 1.529579, 4.088244], [1.358058, 1.443508, 12.041882], [1.332834, 1.463363, 20.200827], [4.111897, 1.354901, 3.906247], [4.159883, 1.35847, 11.944707], [4.020269, 1.163909, 19.881465], [1.484339, 4.339453, 3.965496], [1.443117, 4.24453, 11.94822], [1.678028, 4.394346, 20.042992], [4.272007, 4.166511, 3.819117], [4.244942, 4.159492, 11.851045], [4.443481, 3.971286, 19.536944], [5.525131, 5.542204, 5.959646], [5.548623, 5.525033, 13.93754], [2.898288, 2.85487, 5.971371], [2.882762, 2.853562, 13.93754], [3.156362, 2.872122, 21.832809], [-0.028981, 0.003712, 0.095919], [5.603, 0.0, 7.964309], [5.716224, 0.017798, 15.888442], [2.8015, 2.8015, 7.964309], [2.916449, 2.794262, 15.950065], [5.603473, -0.108973, 4.029378], [5.603, 0.0, 11.946463], [5.629993, 0.117294, 19.860895], [2.769574, 2.698106, 3.848811], [2.8015, 2.8015, 11.946463], [2.921706, 2.929927, 19.927426], [2.805443, -0.039587, 1.936387], [2.805236, -0.004388, 9.955386], [2.843675, -0.004982, 17.872173], [5.597656, 2.773353, 1.923604], [5.606071, 2.797601, 9.955386], [5.731149, 2.830506, 17.872699], [2.793106, -0.006005, 5.968889], [2.797764, 0.004388, 13.93754], [5.536631, 2.746726, 5.968406], [5.599929, 2.805399, 13.93754], [5.619767, 2.866543, 22.095472], [1.369352, 1.644774, 23.524725], [1.252978, 1.683967, 31.237276], [1.270719, 1.636234, 38.908237], [3.925701, 1.249741, 24.02325], [3.873138, 1.147019, 31.70865], [3.885456, 1.074665, 39.370299], [4.162648, 1.388767, -0.05298], [1.808374, 4.394711, 23.714934], [1.785794, 4.320284, 31.243682], [1.826148, 4.273595, 38.951548], [4.29056, 3.946285, 24.254047], [4.405954, 3.783335, 31.715056], [4.444377, 3.711604, 39.40271], [4.257569, 4.144919, 0.077926], [0.378652, 0.065681, 25.877177], [0.394954, -0.074064, 33.52722], [0.39331, -0.067498, 41.213768], [2.460247, 2.722814, 25.804729], [2.493004, 2.778011, 33.426938], [2.540092, 2.671646, 41.120575], [1.436762, 1.354691, 27.938089], [1.462327, 1.299732, 35.53447], [1.520146, 1.201197, 43.24944], [4.238941, 1.378092, 27.447704], [4.25484, 1.328884, 35.058488], [4.303798, 1.294693, 42.850844], [1.422929, 4.146379, 27.86902], [1.426465, 4.08414, 35.553297], [1.407612, 3.992697, 43.182809], [4.213302, 4.148931, 27.412455], [4.218979, 4.113291, 35.077315], [4.225628, 4.093925, 42.776119], [5.265768, -0.278568, 21.729807], [5.26667, -0.112102, 29.431811], [5.286351, -0.115912, 37.084565], [5.412819, 5.381317, 44.83079], [3.167219, 2.708428, 29.539546], [3.188301, 2.635013, 37.184847], [3.134937, 2.733568, 44.872792], [5.629511, -0.047677, 23.809335], [5.630966, -0.067849, 31.476166], [5.654443, -0.125221, 39.147962], [2.820137, 2.817568, 23.920804], [2.829466, 2.733651, 31.476166], [2.857789, 2.671344, 39.152393], [2.805414, 2.798699, -0.004867], [5.634235, -0.036725, 27.654962], [5.642153, -0.094988, 35.305892], [5.675803, -0.170514, 43.009876], [2.819634, 2.750892, 27.668887], [2.840653, 2.706512, 35.305892], [2.849815, 2.636632, 43.005993], [2.837099, 5.498379, 25.827125], [2.839005, 5.42518, 33.45042], [2.857918, 5.385071, 41.132558], [5.61974, 2.693389, 25.796008], [5.650538, 2.659492, 33.45605], [0.076517, 2.597387, 41.157793], [2.799176, 0.194506, 22.039139], [2.825751, 0.035133, 29.513009], [2.8423, -0.012157, 37.161365], [2.867522, -0.188706, 44.859208], [5.612347, 2.818827, 29.491634], [5.633767, 2.753531, 37.155735], [5.647505, 2.634585, 44.888136]]}}, "run_times": ["r²SCAN relaxation of a strained layer in the DFT code, 4 runs (20 atoms): 36 to 50 s each on 16 vCPUs (AMD EPYC, Intel Xeon).", "r²SCAN bands and permittivity of a strained layer in the DFT code, 2 runs (20 atoms): 97 to 101 s each on 16 vCPUs (AMD EPYC, Intel Xeon).", "r²SCAN, HSE06, dielectric-dependent hybrid and spin–orbit levels of a strained layer in the DFT code, 2 runs (20 atoms): 203 to 316 s each on 16 vCPUs (AMD EPYC, Intel Xeon).", "r²SCAN relaxation of the superlattice (120 atoms): 419 s on 16 vCPUs (Intel Xeon)."]}